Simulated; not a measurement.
{"conductor": "CoSi2 (fluorite)", "boundary": "Σ5 (310)[001] symmetric tilt boundary", "disorientation_deg": 36.9, "guest": "Cu in place of Co", "series": ["The resistance that guests add to the Σ5 (310)[001] symmetric tilt boundary of CoSi2 (fluorite)", "The resistance that Cu adds to conductors' grain boundaries"], "method": "Landauer transmission at zero bias between two semi-infinite perfect crystals, from plane-wave PAW DFT in our DFT code, in r²SCAN, PBEsol and LAK (the meta-GGA of Lebeda, Aschebrock and Kümmel), all on one structure. The junction's potential comes from a slab of 351 atoms, with about 15 Å or more of each crystal, k-points that span 38 Å or more, a Gaussian smearing of 0.1 eV and no search for lower electronic states. Each crystal's potential comes from a bulk run of its own. The plane waves fade out smoothly around 510 eV in r²SCAN, 390 eV in PBEsol and 570 eV in LAK. The conductance per area, G, is averaged over the electrons' energies at 300 K, with the atoms at rest, and is summed over 323 inequivalent k-points in r²SCAN, which the program refined. With G₁ and G₂ the perfect crystals' ballistic conductances, the specific resistance is 1/G − (1/G₁ + 1/G₂)/2, a formula that takes the arriving electrons' directions to be randomised. 1 fΩ m² is 10⁻¹⁵ Ω m². Those sizes and methods are of the cell with 1.12 guests per nm². The clean boundary has the same cutoffs, in its own repeat.", "structure_found_by": "The clean boundary is flat, ordered and at 0 K. 6,984 trials on interatomic potentials, ranked by the learned potential PET-MAD, proposed its forms, at the crystal's own composition. r²SCAN relaxed the best in a periodic bicrystal, whose boundaries are about 12 Å apart, and this is the lowest that ended soundly, or the simplest that ties with it. It was then set between two perfect crystals at r²SCAN's lattice, which were held at the offset of that bicrystal's grains, and r²SCAN relaxed the 19 Å between them again, in a slab with about 7 Å or more of each. At 1.12 guests per nm², a learned potential proposed the guest's sites, r²SCAN relaxed 7 of them, and the lowest sound one was taken. Every cell was relaxed as a bicrystal with guests at one of its two boundaries, whose grains could part and slide, and then between perfect crystals as the clean one was. The guests are an ordered array, and not a random one. The dilute guest had no moment over 0.1 μB, so no cell has spin.", "tests": "On 15 ordered grain boundaries in 11 conductors, 25 Å of each crystal in the slab changed the resistance by at most 0.5%. Relaxing a region about 10 Å thicker around each of those boundaries changed its resistance by at most 2%. As a second code, SIESTA with TBtrans repeated 200 of our smaller ordered boundaries in PBEsol, on the same structures and by the same formula. Of those, 95 had a guest, and 183 were drawn at random. It gave no result on 2 more. Our DFT code's whole resistance differed from SIESTA's by a median 1.3%, and by at most 20%. In seven null tests, in which the guest was the host's own atom in a shaken supercell, the resistance came within 1.5% of the clean boundary's, and our margin for a real change is twice that. Without the refined run, what the guests add in the main method moved by a median 0.2% of the clean boundary's resistance, and by at most 3%, in 51 cells of 19 cases. A null test at copper's coherent twin was then 3.6% off, so without that run the margin is 7% at a boundary that reflects under a tenth.", "lab_check": "We found no usable measurement of what a known amount of an impurity adds to a boundary's resistance. On elemental metals' clean boundaries this method missed its lab check, as in earlier studies, since real polycrystals resisted up to several times as much.", "doubts": ["Some of these results are doubtful; see the notes after them."], "the_dilute_site": {"about": "In r²SCAN, PBEsol and RPBE, on r²SCAN's structures, scaled to each method's lattice, at a fixed length and at 0 K. A negative energy favours the boundary over the guest's lowest such site in the bulk. In 20 tests, twice the area moved such an energy by about 0.04 eV on average (3 to 6% of the mean size), and by 0.2 eV at most. The lab check above isn't of these energies.", "sort": "in place of Co", "distance_from_the_boundary's_plane_A": 0.16, "segregation_energy_eV": {"r²SCAN": -0.77, "PBEsol": -0.73, "RPBE": -0.74}}, "by_coverage": [{"guests_per_nm2": 1.12, "guests'_spacing_along_their_rows_and_between_those_A": [8.4, 10.6], "doubts": ["Some of these results are doubtful; see the notes after them."], "results": {"r²SCAN": {"specific_resistance_fOhm_m2": 2.38, "conductance_per_fOhm_m2": 0.2746, "perfect_crystal's_ballistic_conductance_per_fOhm_m2": 0.796, "percent_of_channels_reflected": 65.5, "program's_estimate_of_the_k_sum's_error_in_the_conductance_percent": 0.8}, "PBEsol": {"specific_resistance_fOhm_m2": 2.26, "conductance_per_fOhm_m2": 0.286, "perfect_crystal's_ballistic_conductance_per_fOhm_m2": 0.809, "percent_of_channels_reflected": 64.6, "program's_estimate_of_the_k_sum's_error_in_the_conductance_percent": 0.7}, "LAK": {"specific_resistance_fOhm_m2": 2.5, "conductance_per_fOhm_m2": 0.2655, "perfect_crystal's_ballistic_conductance_per_fOhm_m2": 0.787, "percent_of_channels_reflected": 66.3, "program's_estimate_of_the_k_sum's_error_in_the_conductance_percent": 0.9}}, "clean_boundary's_specific_resistance_fOhm_m2": {"r²SCAN": 2.35, "PBEsol": 2.23, "LAK": 2.47}, "added_resistance_fOhm_m2": {"r²SCAN": 0.03, "PBEsol": 0.03, "LAK": 0.02}, "added_as_percent_of_the_clean": {"r²SCAN": 1, "PBEsol": 1, "LAK": 1}, "agreement": "The change is within our margin of 3% in every method.", "in_r²SCAN": {"guest's_neighbours_within_1.25_times_its_shortest_bonds_A": {"Si": [2.42, 2.43, 2.46, 2.51, 2.52, 2.89], "Co": [2.5, 2.57, 2.58, 2.66]}, "widening_over_the_clean_boundary_A": 0.01, "grains'_slide_from_the_start_A": 0.01, "largest_change_in_a_distance_under_3.5_A_from_the_start_A": 0.02, "guest's_Bader_charge_e": -0.02}, "notes_on_the_results": {"doubts": ["In r²SCAN and PBEsol and LAK this cell or the clean one lacks the second, refined self-consistent run, so their difference is less sure."]}}], "the_boundary": {"about": "In r²SCAN, for the clean boundary in the periodic bicrystal. A bond joins unlike atoms within 2.88 Å. An atom is disturbed if its neighbours lie, as a root mean square, over a tenth of the shortest bond from their places in either grain.", "lattice_constants_A": [5.316, 5.316, 5.316], "energy_J_m2": 1.29, "excess_volume_A3_per_A2": 0.22, "repeat's_area_A2": 89.4, "the_boundary's_plane_is": "no mirror or glide plane", "disturbed_atoms_per_nm2": 56.0, "net_bonds_missing_per_nm2": 7.8, "shortest_distances_A": {"bicrystal": {"Co–Co": 2.49, "Co–Si": 2.18, "Si–Si": 2.38}, "bulk": {"Co–Co": 3.76, "Co–Si": 2.3, "Si–Si": 2.66}}}, "structure_at_1.12_guests_per_nm2": {"guest's_place_among_the_atoms_between_counted_from_0": 62, "repeat_in_the_plane_A": [[10.6311, 0.0, 0.0], [0.0, 8.4046, 0.0]], "lower_crystal": {"fills_the_heights_below_A": 3.241, "vectors_A": [[-5.3155, 0.0, 0.0], [0.0, -8.4046, 0.0], [2.6578, -2.5214, 0.8405]], "atoms_A": [["Co", -0.009, 6.867, 1.14], ["Si", 1.32, 6.027, 2.821], ["Si", 3.978, 4.346, 6.183]]}, "atoms_between_A": [["Si", 6.637, 3.503, 3.667], ["Si", 1.326, 3.501, 3.668], ["Si", 3.977, 3.504, 3.666], ["Si", 9.287, 3.5, 3.668], ["Co", 7.961, 7.71, 3.656], ["Co", 2.652, 7.71, 3.659], ["Si", 9.285, 0.989, 4.497], ["Si", 3.985, 0.98, 4.506], ["Si", 6.63, 0.98, 4.506], ["Si", 1.326, 0.988, 4.497], ["Co", -0.01, 5.183, 4.498], ["Co", 5.308, 5.186, 4.498], ["Si", 1.319, 6.866, 5.335], ["Si", 6.631, 6.87, 5.342], ["Si", 9.291, 6.868, 5.334], ["Si", 3.985, 6.869, 5.341], ["Co", 2.661, 2.66, 5.356], ["Co", 7.951, 2.66, 5.359], ["Si", 3.984, 4.35, 6.18], ["Si", 9.281, 4.353, 6.167], ["Si", 1.335, 4.353, 6.162], ["Si", 6.633, 4.353, 6.184], ["Co", 5.31, 0.149, 6.208], ["Co", -0.012, 0.149, 6.171], ["Si", 9.283, 1.82, 7.035], ["Si", 1.324, 1.819, 7.028], ["Co", 2.655, 6.035, 7.025], ["Co", 7.964, 6.043, 7.025], ["Si", 3.973, 1.823, 7.055], ["Si", 6.639, 1.829, 7.067], ["Co", 0.0, 3.524, 7.831], ["Si", 1.312, 7.717, 7.84], ["Si", 9.293, 7.73, 7.85], ["Si", 3.995, 7.693, 7.877], ["Si", 6.616, 7.692, 7.889], ["Co", 5.306, 3.533, 7.89], ["Si", 9.331, 5.234, 8.662], ["Si", 1.302, 5.225, 8.676], ["Si", 3.936, 5.172, 8.711], ["Si", 6.685, 5.17, 8.71], ["Co", 2.623, 0.944, 8.747], ["Co", 7.967, 0.951, 8.762], ["Si", 9.293, 2.664, 9.476], ["Si", 1.311, 2.671, 9.499], ["Si", 3.926, 2.701, 9.496], ["Co", -0.005, 6.983, 9.568], ["Si", 6.667, 2.717, 9.561], ["Co", 5.306, 6.803, 9.637], ["Si", 3.994, 0.119, 10.339], ["Si", 6.614, 0.121, 10.385], ["Co", 8.129, 4.368, 10.388], ["Co", 2.545, 4.345, 10.443], ["Si", 9.301, 0.264, 10.545], ["Si", 1.289, 0.269, 10.538], ["Si", 1.387, 6.204, 11.125], ["Si", 9.212, 6.231, 11.133], ["Co", 5.227, 1.875, 11.161], ["Si", 3.908, 6.046, 11.187], ["Si", 6.713, 5.995, 11.187], ["Co", 10.591, 2.083, 11.287], ["Co", 10.612, 4.653, 11.947], ["Si", 4.071, 3.696, 12.194], ["Cu", 6.495, 3.732, 12.266], ["Si", 1.715, 3.103, 12.383], ["Si", 8.842, 3.157, 12.407], ["Si", 3.426, 1.223, 12.405], ["Si", 7.04, 1.339, 12.432], ["Co", 7.937, 7.625, 12.473], ["Co", 2.622, 7.542, 12.503], ["Si", 10.586, 1.413, 13.374], ["Si", 1.31, 5.68, 13.558], ["Si", 9.321, 5.714, 13.562], ["Si", 3.92, 5.88, 13.592], ["Si", 6.726, 5.842, 13.597], ["Co", 5.212, 1.869, 13.656], ["Co", 2.779, 4.009, 14.266], ["Co", 7.948, 4.075, 14.375], ["Si", 1.388, 8.146, 14.396], ["Si", 9.213, 8.137, 14.396], ["Si", 6.593, 8.374, 14.4], ["Si", 3.992, 8.365, 14.416], ["Co", 5.308, 6.634, 15.15], ["Si", 1.364, 2.4, 15.201], ["Si", 9.256, 2.405, 15.225], ["Co", 0.007, 6.529, 15.222], ["Si", 6.653, 2.419, 15.346], ["Si", 3.948, 2.394, 15.42], ["Si", 1.379, 4.866, 16.039], ["Co", 7.983, 0.68, 16.072], ["Si", 9.274, 4.881, 16.074], ["Si", 4.006, 4.919, 16.079], ["Co", 2.612, 0.676, 16.094], ["Si", 6.621, 4.925, 16.095], ["Co", 0.012, 3.207, 16.858], ["Si", 9.318, 7.409, 16.924], ["Si", 6.631, 7.417, 16.923], ["Si", 1.298, 7.397, 16.934], ["Si", 3.987, 7.422, 16.923], ["Co", 5.309, 3.247, 17.0], ["Co", 2.657, 5.731, 17.736], ["Si", 9.304, 1.538, 17.76], ["Co", 7.97, 5.741, 17.751], ["Si", 1.315, 1.535, 17.778], ["Si", 6.65, 1.536, 17.772], ["Si", 3.968, 1.528, 17.795], ["Si", 9.313, 4.049, 18.58], ["Si", 1.316, 4.052, 18.587], ["Co", -0.008, 8.264, 18.611], ["Co", 5.312, 8.259, 18.601], ["Si", 6.66, 4.074, 18.638], ["Si", 3.966, 4.071, 18.642], ["Si", 3.976, 6.577, 19.444], ["Si", 9.297, 6.571, 19.442], ["Si", 6.644, 6.58, 19.449], ["Si", 1.326, 6.569, 19.436], ["Co", 2.641, 2.379, 19.459], ["Co", 7.98, 2.376, 19.449], ["Si", 1.324, 0.689, 20.297], ["Si", 6.644, 0.691, 20.291], ["Si", 3.979, 0.689, 20.296], ["Si", 9.296, 0.691, 20.296], ["Co", -0.004, 4.888, 20.276], ["Co", 5.312, 4.905, 20.299], ["Si", 9.301, 3.214, 21.134], ["Si", 3.982, 3.217, 21.137], ["Si", 1.32, 3.215, 21.139], ["Si", 6.643, 3.216, 21.133], ["Co", 7.973, 7.413, 21.131], ["Co", 2.65, 7.411, 21.128], ["Si", 6.642, 5.738, 21.974], ["Si", 1.319, 5.732, 21.964], ["Si", 9.303, 5.732, 21.965], ["Si", 3.981, 5.737, 21.973], ["Co", 5.312, 1.534, 21.971], ["Co", -0.006, 1.533, 21.977]], "upper_crystal": {"fills_the_heights_above_A": 22.393, "vectors_A": [[5.3155, 0.0, 0.0], [0.0, 8.4046, 0.0], [-2.6578, 2.5214, 0.8405]], "atoms_A": [["Co", 5.311, 8.257, 18.611], ["Si", 3.982, 9.098, 20.291], ["Si", 1.324, 10.779, 23.653]]}}, "notes_on_the_results": {"doubts": ["Few or none of the search's random starts led straight to this form, so a lower one may well exist."]}, "run_times": ["r²SCAN relaxation between two leads, in our DFT code (231 atoms): 19 s on one H200.", "r²SCAN relaxation of a bicrystal and its third vector, in our DFT code (174 atoms): 21 s on one H100.", "r²SCAN relaxation of a bicrystal and its third vector, in our DFT code (174 atoms): 60 s on 32 vCPUs (AMD EPYC).", "r²SCAN relaxation between two leads, in our DFT code (231 atoms): 22 s on one H100.", "r²SCAN transmission in our DFT code, 2 runs (351 atoms): 370 to 470 s each on one H100.", "PBEsol transmission in our DFT code, 2 runs (351 atoms): 323 to 353 s each on one H100.", "LAK transmission in our DFT code, 2 runs (351 atoms): 410 to 471 s each on one H100."]}